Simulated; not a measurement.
{"material": "TaB on Ge(110)", "family": "metallic compounds on silicon and germanium", "design": {"semiconductor": "Ge", "face": "(110)", "contact": "TaB"}, "name": "TaB on Ge(110)", "semiconductor": "Ge", "semiconductor_face": "(110)", "contact": "TaB", "contact_structure": "relaxed from COD 2310099", "contact_space_group": "Cmcm", "spin": "none, so any magnetic order is left out", "terminating_element": null, "segregated_element": null, "method": "Periodic cells of alternating semiconductor and contact, each with two interfaces and its own orientation of the contact, which takes the strain. The learned potential PET-MAD chose each cell's endings and arrangement. Our DFT code then relaxed all but the semiconductor's middle in r²SCAN (PAW, 480 eV). A barrier joins r²SCAN's Fermi level to the bulk's HSE06 band edges through the electrostatic potential in that middle, with spin–orbit coupling in the valence edge. It and the interface energy are means of the cell's two interfaces. The interface energy is against the bulk semiconductor and the strained contact, whose strain energy is the learned potential's, at the chemical potentials given, which are in the middle of any range that is left free, and against the pure element for any added atoms. That with no reservoir has each cell at the potentials that favour it least, of those that the two crystals allow. A relaxation has settled once its forces are under 0.12 eV/Å and the next step promises under 0.03 eV, or once they are under 0.35 eV/Å and two steps have gained under 0.03 eV.", "check_against_measurements": {"summary": "This method failed its comparison with measurements on such contacts. Against published barriers of 12 compound contacts on Si and Ge, half of them sputtered nitrides and most with one reading, it was 0.30 eV off (root mean square). The difference between two contacts was 0.36 eV off, which is worse than the 0.26 eV of predicting none, and had the right sign in only 7 of 18 pairs that differ by 0.2 eV or more. Three of the nitrides, including the worst miss, had an amorphous layer at the interface, which the calculation lacks, but it fails without them too. SiGe and interface energies are unchecked. So these values are this method's, and aren't known to be a real contact's.", "properties": {}}, "known_limit": "In the comparison with measurements, six of the seven contacts on Ge whose electron barriers were calculated under 0.35 eV measure 0.49 to 0.60 eV. So a low calculated electron barrier on Ge, or a high one for holes, is probably not a real contact's.", "notes": ["with one cell, the barrier is that of the arrangement found, and another search could give a different one", "every interface is clean and at 0 K; the search lets the outer 3 to 4 Å of each crystal mix, which for a reactive metal can take up most or all of the contact, as that may be only 11 Å thick", "the search is short and can miss the lowest arrangement, and the barriers have no image lowering or band bending", "the k-mesh is shifted to leave out the zone's centre, so states at a band's very edge aren't sampled; a negative barrier means that the Fermi level lies in the band, and its size is rough", "VASP supplied the band edges' small steps from the k-mesh to the true extrema, and the spin–orbit shift"], "electron_barrier_eV": 0.36, "hole_barrier_eV": 0.29, "hse06_band_gap_eV": 0.65, "interface_energy_J_per_m2": 1.85, "interface_energy_with_no_reservoir_J_per_m2": 1.85, "values_are": "means over the cells", "cells_without_a_result": 0, "barrier_standard_error_eV": 0.14, "barrier_standard_error_is": "from the 0.14 eV by which such a contact's cells usually scatter", "chemical_potentials_against_the_elements_eV": {"Ge": 0.0, "Ta": -0.88, "B": -0.88}, "cells": [{"contact_face": "(010)", "contact_strains_percent": [-0.0, -2.1], "area_angstrom2": 91.1, "formula": "B54Ge106Ta54", "electron_barrier_eV": 0.36, "hole_barrier_eV": 0.29, "interface_energy_J_per_m2": 1.85, "k_mesh": [4, 4, 1], "largest_force_eV_per_angstrom": 0.118, "relaxation_settled": true, "thickest_mixed_layer_angstrom": 0.0, "contact_atoms": 108, "contact_atoms_over_3.6_angstrom_from_the_semiconductors": 72, "structure_from_the_learned_potential": {"lattice_angstrom": [[8.027, 5.676, 0.0], [-8.027, 5.676, 0.0], [4.465, -0.638, 39.571]], "species": ["Ta", "Ta", "Ta", "Ta", "Ta", "Ta", "Ta", "Ta", "Ta", "B", "B", "B", "B", "B", "B", "B", "B", "B", "B", "B", "B", "B", "B", "B", "B", "B", "B", "Ta", "Ta", "Ta", "Ta", "Ta", "Ta", "Ta", "Ta", "Ta", "Ge", "Ge", "Ge", "Ge", "Ge", "Ge", "Ge", "Ge", "Ge", "Ge", "Ge", "Ge", "Ge", "Ge", "Ge", "Ge", "Ge", "Ge", "Ge", "Ge", "Ge", "Ge", "Ge", "Ge", "Ge", "Ge", "Ge", "Ge", "Ge", "Ge", "Ge", "Ge", "Ge", "Ge", "Ge", "Ge", "Ge", "Ge", "Ge", "Ge", "Ge", "Ge", "Ge", "Ge", "Ge", "Ge", "Ge", "Ge", "Ge", "Ge", "Ge", "Ge", "Ge", "Ge", "Ge", "Ge", "Ge", "Ge", "Ge", "Ge", "Ge", "Ge", "Ge", "Ge", "Ge", "Ge", "Ge", "Ge", "Ge", "Ge", "Ge", "Ge", "Ge", "Ge", "Ge", "Ge", "Ge", "Ge", "Ge", "Ge", "Ge", "Ge", "Ge", "Ge", "Ge", "Ge", "Ge", "Ge", "Ge", "Ge", "Ge", "Ge", "Ge", "Ge", "Ge", "Ge", "Ge", "Ge", "Ge", "Ge", "Ge", "Ge", "Ge", "Ge", "Ge", "Ge", "Ta", "Ta", "Ta", "Ta", "Ta", "Ta", "Ta", "Ta", "Ta", "B", "B", "B", "B", "B", "B", "B", "B", "B", "B", "B", "B", "B", "B", "B", "B", "B", "B", "Ta", "Ta", "Ta", "Ta", "Ta", "Ta", "Ta", "Ta", "Ta", "Ta", "Ta", "Ta", "Ta", "Ta", "Ta", "Ta", "Ta", "Ta", "B", "B", "B", "B", "B", "B", "B", "B", "B", "B", "B", "B", "B", "B", "B", "B", "B", "B", "Ta", "Ta", "Ta", "Ta", "Ta", "Ta", "Ta", "Ta", "Ta"], "cartesian_positions_angstrom": [[-0.783, 8.917, -16.688], [2.791, 3.862, -16.688], [-3.453, 7.02, -16.685], [5.461, 5.76, -16.684], [-6.134, 5.129, -16.683], [1.004, 6.389, -16.685], [0.116, 1.976, -16.683], [3.679, 8.283, -16.668], [-1.67, 4.497, -16.669], [1.439, 8.594, -15.921], [0.57, 4.186, -15.921], [3.225, 6.065, -15.915], [-1.216, 6.714, -15.914], [-3.009, 9.227, -15.912], [7.686, 5.446, -15.908], [-5.676, 7.334, -15.908], [-3.9, 4.809, -15.887], [-2.117, 2.294, -15.887], [-2.117, 7.972, -14.971], [4.128, 4.806, -14.971], [2.327, 7.322, -14.968], [-0.316, 5.456, -14.968], [0.547, 9.859, -14.963], [1.464, 2.919, -14.962], [-4.786, 6.072, -14.957], [-1.229, 1.03, -14.956], [-3.009, 3.551, -14.877], [4.541, 6.992, -14.137], [-2.529, 5.782, -14.135], [-7.02, 6.389, -14.121], [-5.289, 3.861, -14.121], [-0.728, 3.242, -14.121], [0.097, 7.674, -14.111], [1.915, 5.104, -14.111], [-4.332, 8.269, -14.101], [6.343, 4.508, -14.101], [2.301, 7.386, -12.533], [-0.287, 5.39, -12.532], [-1.277, 1.118, -12.54], [-4.736, 5.983, -12.541], [-3.01, 3.546, -12.464], [4.093, 4.784, -12.43], [-2.078, 7.989, -12.43], [1.564, 2.76, -12.309], [0.441, 10.015, -12.304], [2.073, 7.017, -10.063], [-0.062, 5.761, -10.06], [6.133, 6.856, -10.054], [-4.121, 5.918, -10.049], [4.047, 5.541, -10.027], [-2.038, 7.236, -10.028], [1.866, 1.606, -9.972], [0.146, 11.17, -9.969], [-2.01, 2.805, -8.12], [-4.006, 4.29, -8.12], [2.074, 8.471, -8.057], [-0.065, 4.301, -8.058], [-1.998, 8.546, -7.983], [4.006, 4.225, -7.985], [1.937, 2.923, -7.952], [0.071, 9.849, -7.952], [2.007, 7.095, -6.02], [-2.007, 7.095, -6.02], [6.02, 7.095, -6.02], [-6.02, 7.095, -6.02], [-4.013, 5.676, -6.02], [0.0, 0.0, -6.02], [0.0, 5.676, -6.02], [4.013, 5.676, -6.02], [-4.013, 4.257, -4.013], [0.0, 9.932, -4.013], [0.0, 4.257, -4.013], [4.013, 4.257, -4.013], [-2.007, 8.514, -4.013], [2.007, 2.838, -4.013], [2.007, 8.514, -4.013], [-2.007, 2.838, -4.013], [-2.007, 7.095, -2.007], [-6.02, 7.095, -2.007], [2.007, 7.095, -2.007], [6.02, 7.095, -2.007], [-8.027, 5.676, -2.007], [4.013, 5.676, -2.007], [-4.013, 5.676, -2.007], [0.0, 5.676, -2.007], [0.0, 9.932, 0.0], [4.013, 4.257, 0.0], [-4.013, 4.257, 0.0], [0.0, 4.257, 0.0], [2.007, 2.838, 0.0], [-2.007, 2.838, 0.0], [-2.007, 8.514, 0.0], [2.007, 8.514, 0.0], [-6.02, 7.095, 2.007], [6.02, 7.095, 2.007], [-2.007, 7.095, 2.007], [2.007, 7.095, 2.007], [4.013, 5.676, 2.007], [0.0, 5.676, 2.007], [-8.027, 5.676, 2.007], [-4.013, 5.676, 2.007], [4.013, 4.257, 4.013], [0.0, 4.257, 4.013], [0.0, 9.932, 4.013], [-4.013, 4.257, 4.013], [-2.007, 2.838, 4.013], [2.007, 8.514, 4.013], [2.007, 2.838, 4.013], [-2.007, 8.514, 4.013], [6.02, 7.095, 6.02], [2.007, 7.095, 6.02], [-6.02, 7.095, 6.02], [-2.007, 7.095, 6.02], [0.0, 5.676, 6.02], [-4.013, 5.676, 6.02], [4.013, 5.676, 6.02], [0.0, 0.0, 6.02], [0.069, 4.171, 7.952], [1.932, 8.599, 7.952], [-4.024, 4.223, 7.984], [-2.001, 2.87, 7.982], [-0.069, 9.976, 8.058], [2.071, 2.792, 8.059], [4.017, 4.286, 8.116], [-2.014, 8.479, 8.118], [0.138, 5.493, 9.969], [1.862, 7.274, 9.968], [-2.037, 1.553, 10.023], [-3.987, 5.535, 10.03], [3.905, 5.919, 10.044], [-1.905, 6.852, 10.053], [-0.065, 0.078, 10.067], [-5.96, 7.012, 10.066], [0.442, 4.332, 12.296], [1.574, 8.431, 12.302], [-3.927, 4.776, 12.43], [-2.078, 2.306, 12.428], [-3.006, 9.217, 12.46], [3.293, 5.972, 12.539], [-1.272, 6.783, 12.543], [-0.284, 11.06, 12.539], [2.305, 1.701, 12.539], [-1.68, 4.503, 14.103], [3.697, 8.262, 14.103], [-6.108, 5.097, 14.112], [0.099, 1.993, 14.113], [-0.722, 8.91, 14.121], [2.74, 3.855, 14.124], [1.01, 6.382, 14.121], [5.5, 5.777, 14.137], [-3.482, 6.986, 14.138], [-3.005, 9.22, 14.88], [-1.226, 6.698, 14.959], [3.243, 6.066, 14.96], [1.466, 8.587, 14.965], [0.55, 4.177, 14.967], [-0.313, 11.126, 14.971], [-5.698, 7.314, 14.972], [-3.895, 4.799, 14.975], [-2.115, 2.289, 14.975], [-2.113, 7.962, 15.887], [4.13, 4.801, 15.888], [-0.337, 5.438, 15.911], [2.354, 7.326, 15.912], [-3.005, 3.544, 15.916], [-1.213, 1.03, 15.918], [-4.797, 6.058, 15.918], [0.574, 9.854, 15.923], [1.443, 2.91, 15.925], [-1.666, 10.164, 16.67], [-4.344, 8.275, 16.671], [0.12, 7.642, 16.685], [-7.018, 6.382, 16.686], [1.897, 5.121, 16.686], [-2.56, 5.752, 16.687], [4.578, 7.011, 16.687], [-5.231, 3.854, 16.69], [-0.779, 3.234, 16.69], [2.348, 7.326, 18.528], [-0.329, 5.437, 18.529], [-3.004, 3.545, 18.531], [0.564, 9.851, 18.525], [-2.114, 7.96, 18.518], [-4.788, 6.069, 18.527], [-1.22, 1.022, 18.526], [4.132, 4.804, 18.519], [1.455, 2.914, 18.528], [0.117, 7.644, 19.271], [-2.558, 5.753, 19.273], [-5.233, 3.86, 19.272], [-1.666, 10.166, 19.269], [-4.343, 8.274, 19.272], [-7.017, 6.384, 19.276], [4.577, 7.012, 19.273], [1.902, 5.12, 19.275], [-0.773, 3.23, 19.277], [1.01, 6.381, 20.301], [-1.665, 4.49, 20.303], [3.685, 8.274, 20.301], [-0.775, 8.904, 20.296], [-3.45, 7.014, 20.299], [-6.126, 5.122, 20.301], [5.468, 5.75, 20.298], [2.794, 3.86, 20.301], [0.118, 1.968, 20.304], [-1.22, 6.697, 21.044], [-3.897, 4.808, 21.046], [1.455, 8.59, 21.042], [-3.004, 9.22, 21.045], [-5.68, 7.33, 21.054], [-0.329, 11.112, 21.047], [3.239, 6.065, 21.046], [0.565, 4.174, 21.055], [-2.112, 2.283, 21.048]]}, "structure_relaxed_in_r2scan": {"lattice_angstrom": [[8.027, 5.676, 0.0], [-8.027, 5.676, 0.0], [4.488, -0.688, 39.477]], "species": ["Ta", "Ta", "Ta", "Ta", "Ta", "Ta", "Ta", "Ta", "Ta", "B", "B", "B", "B", "B", "B", "B", "B", "B", "B", "B", "B", "B", "B", "B", "B", "B", "B", "Ta", "Ta", "Ta", "Ta", "Ta", "Ta", "Ta", "Ta", "Ta", "Ge", "Ge", "Ge", "Ge", "Ge", "Ge", "Ge", "Ge", "Ge", "Ge", "Ge", "Ge", "Ge", "Ge", "Ge", "Ge", "Ge", "Ge", "Ge", "Ge", "Ge", "Ge", "Ge", "Ge", "Ge", "Ge", "Ge", "Ge", "Ge", "Ge", "Ge", "Ge", "Ge", "Ge", "Ge", "Ge", "Ge", "Ge", "Ge", "Ge", "Ge", "Ge", "Ge", "Ge", "Ge", "Ge", "Ge", "Ge", "Ge", "Ge", "Ge", "Ge", "Ge", "Ge", "Ge", "Ge", "Ge", "Ge", "Ge", "Ge", "Ge", "Ge", "Ge", "Ge", "Ge", "Ge", "Ge", "Ge", "Ge", "Ge", "Ge", "Ge", "Ge", "Ge", "Ge", "Ge", "Ge", "Ge", "Ge", "Ge", "Ge", "Ge", "Ge", "Ge", "Ge", "Ge", "Ge", "Ge", "Ge", "Ge", "Ge", "Ge", "Ge", "Ge", "Ge", "Ge", "Ge", "Ge", "Ge", "Ge", "Ge", "Ge", "Ge", "Ge", "Ge", "Ge", "Ta", "Ta", "Ta", "Ta", "Ta", "Ta", "Ta", "Ta", "Ta", "B", "B", "B", "B", "B", "B", "B", "B", "B", "B", "B", "B", "B", "B", "B", "B", "B", "B", "Ta", "Ta", "Ta", "Ta", "Ta", "Ta", "Ta", "Ta", "Ta", "Ta", "Ta", "Ta", "Ta", "Ta", "Ta", "Ta", "Ta", "Ta", "B", "B", "B", "B", "B", "B", "B", "B", "B", "B", "B", "B", "B", "B", "B", "B", "B", "B", "Ta", "Ta", "Ta", "Ta", "Ta", "Ta", "Ta", "Ta", "Ta"], "cartesian_positions_angstrom": [[-0.803, 8.946, -16.642], [2.776, 3.892, -16.643], [-3.475, 7.052, -16.642], [5.446, 5.789, -16.645], [-6.154, 5.161, -16.639], [0.985, 6.421, -16.653], [0.097, 2.005, -16.64], [3.656, 8.312, -16.638], [-1.688, 4.53, -16.639], [1.421, 8.625, -15.875], [0.549, 4.215, -15.879], [3.212, 6.099, -15.877], [-1.241, 6.74, -15.873], [-3.028, 9.259, -15.858], [7.67, 5.472, -15.853], [-5.702, 7.367, -15.847], [-3.921, 4.838, -15.845], [-2.135, 2.325, -15.853], [-2.141, 8.0, -14.928], [4.114, 4.845, -14.932], [2.306, 7.351, -14.941], [-0.336, 5.488, -14.94], [0.529, 9.881, -14.916], [1.437, 2.959, -14.917], [-4.808, 6.106, -14.919], [-1.246, 1.056, -14.924], [-3.027, 3.58, -14.873], [4.522, 7.04, -14.092], [-2.549, 5.802, -14.084], [-7.046, 6.416, -14.051], [-5.302, 3.891, -14.06], [-0.762, 3.272, -14.069], [0.078, 7.693, -14.06], [1.896, 5.146, -14.067], [-4.358, 8.312, -14.03], [6.332, 4.533, -14.032], [2.298, 7.464, -12.447], [-0.32, 5.365, -12.456], [-1.352, 1.238, -12.44], [-4.731, 5.965, -12.448], [-3.096, 3.684, -12.205], [4.082, 4.805, -12.378], [-2.109, 8.033, -12.372], [1.537, 2.766, -12.218], [0.422, 10.074, -12.232], [2.069, 7.009, -10.021], [-0.077, 5.788, -10.023], [6.14, 6.847, -9.998], [-4.12, 5.897, -10.013], [4.053, 5.548, -10.001], [-2.062, 7.248, -10.001], [1.87, 1.585, -9.911], [0.15, 11.18, -9.908], [-2.009, 2.805, -8.106], [-4.005, 4.287, -8.102], [2.079, 8.474, -8.04], [-0.076, 4.307, -8.047], [-2.005, 8.557, -7.968], [4.0, 4.224, -7.975], [1.928, 2.939, -7.935], [0.072, 9.833, -7.932], [2.007, 7.095, -6.02], [-2.007, 7.095, -6.02], [6.02, 7.095, -6.02], [-6.02, 7.095, -6.02], [-4.013, 5.676, -6.02], [0.0, 0.0, -6.02], [0.0, 5.676, -6.02], [4.013, 5.676, -6.02], [-4.013, 4.257, -4.013], [0.0, 9.932, -4.013], [0.0, 4.257, -4.013], [4.013, 4.257, -4.013], [-2.007, 8.514, -4.013], [2.007, 2.838, -4.013], [2.007, 8.514, -4.013], [-2.007, 2.838, -4.013], [-2.007, 7.095, -2.007], [-6.02, 7.095, -2.007], [2.007, 7.095, -2.007], [6.02, 7.095, -2.007], [-8.027, 5.676, -2.007], [4.013, 5.676, -2.007], [-4.013, 5.676, -2.007], [0.0, 5.676, -2.007], [0.0, 9.932, 0.0], [4.013, 4.257, 0.0], [-4.013, 4.257, 0.0], [0.0, 4.257, 0.0], [2.007, 2.838, 0.0], [-2.007, 2.838, 0.0], [-2.007, 8.514, 0.0], [2.007, 8.514, 0.0], [-6.02, 7.095, 2.007], [6.02, 7.095, 2.007], [-2.007, 7.095, 2.007], [2.007, 7.095, 2.007], [4.013, 5.676, 2.007], [0.0, 5.676, 2.007], [-8.027, 5.676, 2.007], [-4.013, 5.676, 2.007], [4.013, 4.257, 4.013], [0.0, 4.257, 4.013], [0.0, 9.932, 4.013], [-4.013, 4.257, 4.013], [-2.007, 2.838, 4.013], [2.007, 8.514, 4.013], [2.007, 2.838, 4.013], [-2.007, 8.514, 4.013], [6.02, 7.095, 6.02], [2.007, 7.095, 6.02], [-6.02, 7.095, 6.02], [-2.007, 7.095, 6.02], [0.0, 5.676, 6.02], [-4.013, 5.676, 6.02], [4.013, 5.676, 6.02], [0.0, 0.0, 6.02], [0.076, 4.156, 7.934], [1.934, 8.613, 7.932], [-4.018, 4.216, 7.971], [-1.997, 2.873, 7.974], [-0.071, 9.973, 8.04], [2.08, 2.791, 8.045], [4.016, 4.287, 8.105], [-2.013, 8.484, 8.103], [0.136, 5.512, 9.908], [1.861, 7.264, 9.909], [-2.049, 1.55, 10.0], [-3.965, 5.53, 10.002], [3.897, 5.92, 9.998], [-1.901, 6.87, 10.011], [-0.066, 0.089, 10.022], [-5.949, 6.989, 10.023], [0.459, 4.343, 12.216], [1.579, 8.382, 12.228], [-3.916, 4.748, 12.372], [-2.08, 2.299, 12.376], [-2.947, 9.123, 12.215], [3.351, 5.87, 12.438], [-1.298, 6.822, 12.446], [-0.294, 10.992, 12.448], [2.321, 1.74, 12.455], [-1.668, 4.471, 14.031], [3.696, 8.249, 14.032], [-6.103, 5.089, 14.061], [0.104, 1.961, 14.067], [-0.724, 8.891, 14.062], [2.76, 3.835, 14.069], [1.019, 6.365, 14.051], [5.506, 5.742, 14.091], [-3.476, 6.98, 14.086], [-2.999, 9.201, 14.874], [-1.218, 6.676, 14.92], [3.246, 6.051, 14.924], [1.471, 8.576, 14.918], [0.563, 4.148, 14.919], [-0.306, 11.107, 14.941], [-5.69, 7.294, 14.94], [-3.885, 4.782, 14.929], [-2.114, 2.262, 14.932], [-2.105, 7.944, 15.846], [4.135, 4.781, 15.853], [-0.325, 5.415, 15.849], [2.356, 7.31, 15.853], [-2.999, 3.524, 15.859], [-1.211, 1.008, 15.877], [-4.786, 6.042, 15.875], [0.579, 9.833, 15.876], [1.451, 2.892, 15.88], [-1.656, 10.147, 16.639], [-4.339, 8.252, 16.64], [0.128, 7.622, 16.64], [-7.012, 6.361, 16.654], [1.903, 5.102, 16.642], [-2.551, 5.731, 16.643], [4.58, 6.994, 16.645], [-5.223, 3.836, 16.643], [-0.776, 3.214, 16.644], [2.352, 7.307, 18.476], [-0.324, 5.418, 18.475], [-2.998, 3.525, 18.478], [0.57, 9.829, 18.474], [-2.108, 7.939, 18.471], [-4.781, 6.049, 18.475], [-1.216, 1.002, 18.476], [4.136, 4.786, 18.471], [1.459, 2.896, 18.476], [0.121, 7.623, 19.22], [-2.554, 5.733, 19.221], [-5.227, 3.841, 19.22], [-1.66, 10.146, 19.216], [-4.338, 8.254, 19.218], [-7.012, 6.364, 19.221], [4.582, 6.993, 19.221], [1.906, 5.1, 19.219], [-0.769, 3.211, 19.221], [1.015, 6.362, 20.258], [-1.66, 4.472, 20.258], [3.689, 8.254, 20.258], [-0.769, 8.884, 20.257], [-3.444, 6.995, 20.259], [-6.12, 5.102, 20.258], [5.474, 5.731, 20.257], [2.799, 3.841, 20.26], [0.122, 1.949, 20.262], [-1.214, 6.677, 21.003], [-3.89, 4.788, 21.002], [1.46, 8.57, 21.0], [-2.997, 9.199, 21.002], [-5.675, 7.309, 21.007], [-0.322, 11.093, 21.002], [3.243, 6.046, 21.003], [0.57, 4.156, 21.007], [-2.108, 2.266, 21.004]]}}], "run_times": ["structure search with the learned potential PET-MAD, 7 runs (106 to 219 atoms): 498 to 1,350 s each on 16 vCPUs (AMD EPYC).", "r²SCAN relaxation in our DFT code (214 atoms): 760 s on 16 vCPUs (Intel Xeon).", "r²SCAN single point in our DFT code (214 atoms): 484 s on 60 vCPUs (AMD EPYC)."]}